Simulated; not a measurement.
{"formula": "CdAl4As4S", "space_group": "R3m", "property": "Seebeck coefficient against doping and temperature", "of": {"carriers": "holes"}, "method": {"name": "Boltzmann equation at a constant relaxation time, on HSE06's bands with spin–orbit coupling, as our own script fitted them to its levels and r²SCAN's", "program": "The DFT code and BoltzTraP2 26.3.1", "known_error": "In our only tests with gaps over 1 eV in r²SCAN, on three oxides and TiCoSb, whose gaps reach 2.2 eV, it fell short of all 14 measured coefficients, typically by a third. Our checks add no k-points between the lines that a note describes, so a value can occasionally be off by several times what they show, above all where many bands cross near an edge, as in a supercell."}, "notes": ["Each mass is that of one parabolic band with as many holes and the same conductivity or Seebeck coefficient.", "While one sign of carrier conducts, the coefficient depends on how the relaxation time changes with energy, and not on its length. The second set of values has scattering in proportion to the density of states, which in doped crystals missed measurements by more, nearly always falling short, and sometimes had the wrong sign.", "Doping only moves the Fermi level in the static crystal's bands, which is crude at 10²¹ per cm³. Phonon drag and polarons are left out, and whether the crystal can be so doped or so heated isn't calculated.", "The remaining notes are on the crystal's structure and ground state.", "The gap in r²SCAN is typically 20 to 30% too narrow, by our tests."], "caution": "Some of these results are doubtful; see the notes after them.", "values": {"net_doping_per_cm3": [1e+18, 1e+19, 1e+20, 1e+21], "seebeck_coefficient_microvolt_per_K": {"300 K": [418, 226, 89, 42], "600 K": [539, 345, 179, 84], "900 K": [626, 430, 249, 122]}, "seebeck_coefficient_with_scattering_by_density_of_states_microvolt_per_K": {"300 K": [362, 171, 31, 5], "600 K": [460, 265, 97, 24], "900 K": [528, 332, 151, 46]}, "seebeck_coefficient_by_axis_microvolt_per_K": {"a": {"300 K": [418, 226, 87, 35], "600 K": [536, 341, 174, 74], "900 K": [618, 422, 240, 114]}, "c": {"300 K": [428, 252, 164, 98], "600 K": [663, 470, 300, 147], "900 K": [766, 568, 374, 170]}}, "conductivity_over_relaxation_time_1e18_per_ohm_m_s": {"300 K": [0.048, 0.45, 2.9, 22], "600 K": [0.033, 0.32, 2.7, 22], "900 K": [0.027, 0.27, 2.5, 21]}, "conductivity_over_relaxation_time_by_axis_1e18_per_ohm_m_s": {"a": {"300 K": [0.07, 0.66, 4.3, 29], "600 K": [0.048, 0.46, 3.9, 28], "900 K": [0.038, 0.38, 3.5, 27]}, "c": {"300 K": [0.0024, 0.021, 0.21, 7.8], "600 K": [0.0028, 0.028, 0.32, 8.7], "900 K": [0.0044, 0.045, 0.49, 9.0]}}, "fermi_level_below_the_valence_band_top_eV": {"300 K": [-0.07, 0.0, 0.1, 0.34], "600 K": [-0.2, -0.08, 0.06, 0.32], "900 K": [-0.36, -0.18, 0.01, 0.3]}, "conductivity_mass_in_electron_masses": {"300 K": [0.59, 0.63, 0.97, 1.3], "600 K": [0.86, 0.88, 1.0, 1.3], "900 K": [1.0, 1.0, 1.1, 1.3]}, "seebeck_mass_in_electron_masses": {"300 K": [0.56, 0.56, 0.68, 1.4], "600 K": [0.71, 0.73, 0.86, 1.5], "900 K": [0.93, 0.94, 1.0, 1.5]}, "highest_power_factor_over_relaxation_time_1e10_W_per_m_K2_s": {"300 K": 3.9, "600 K": 15, "900 K": 32}, "doping_at_that_power_factor_per_cm3": {"300 K": 1e+21, "600 K": 1e+21, "900 K": 1e+21}, "seebeck_coefficient_at_that_power_factor_microvolt_per_K": {"300 K": 42, "600 K": 84, "900 K": 122}, "with_a_coefficient_of_at_least_100_microvolt_per_K": {"highest_power_factor_over_relaxation_time_1e10_W_per_m_K2_s": {"300 K": 2.5, "600 K": 13}, "doping_at_that_power_factor_per_cm3": {"300 K": 2e+19, "600 K": 6e+20}, "seebeck_coefficient_at_that_power_factor_microvolt_per_K": {"300 K": 163, "600 K": 100}}, "gap_of_these_bands_eV": 2.17}, "structure": {"cell": {"a": 4.029, "c": 49.662}, "sites": [["Cd", "3a", 0, 0, 0], ["Al", "3a", 0, 0, 0.1995], ["Al", "3a", 0, 0, 0.4012], ["Al", "3a", 0, 0, 0.5988], ["Al", "3a", 0, 0, 0.8002], ["As", "3a", 0, 0, 0.1498], ["As", "3a", 0, 0, 0.549], ["As", "3a", 0, 0, 0.7505], ["As", "3a", 0, 0, 0.948], ["S", "3a", 0, 0, 0.3555]], "relaxed_in": "r²SCAN", "starting_structure": "a calculated one, made by putting other elements into a structure from the Materials Project or the Crystallography Open Database and relaxing it with the learned potential PET-OMat"}, "ground_state": {"method": "r²SCAN", "program": "dft", "energy_above_hull_meV_per_atom": 0, "magnetic_order": "none"}, "notes_on_the_results": {"notes": ["The bands are r²SCAN's, corrected by a fit to HSE06's own levels at 44 k-points. Near the edges the fit misses a point that is left out of it by about 1 meV, on average.", "The bands have a gap of 2.17 eV, against a gap of 1.87 eV in r²SCAN with spin–orbit coupling.", "The sums count the calculated bands' states within 1.2 eV of the band edges, with BoltzTraP2's limit on the Fermi function's argument (fd._FD_XMAX) set to 60. For the second set, our script finds the mean squared velocity at each energy in bins of 0.005 meV, on up to eight randomly shifted k-meshes.", "BoltzTraP2 interpolated the bands from 1,316 k-points that symmetry leaves distinct, and misses further points near the edges by about 1 meV. The crystal's lattice planes lie up to 16.6 Å apart, so each k-point near a band edge was put on a line of 16 across the zone, at right angles to those planes. As a check, the sums were repeated with lines of half as many, and with a Fourier series that is smoother from one line to the next, each time with other random shifts. That changes the given tables of Seebeck coefficients and conductivities by 3% or less, with a coefficient's size taken as at least 86 μV/K and at most 500.", "The values without an axis are for grains of all orientations side by side. It can conduct under 5% as well along c as it does at best, so the coefficient there is of little use.", "The highest power factor is sought among the dopings of 10¹⁷ to 10²¹ per cm³ that give the coefficient the carriers' own sign, and leave the Fermi level within 0.5 eV of the gap. At 300, 600 and 900 K it is still rising at one of those limits. At 300 and 600 K its coefficient is under 100 μV/K in size, so the carriers' own conduction of heat would leave a poor thermoelectric."]}, "run_times": {"this_property": ["r²SCAN+SOC single point with band energies, 12 runs (10 atoms, 49 k-points): from 13 s (bands at 24 k-points) to 3.9 min (bands at 140 k-points) on 16 vCPUs, summing to 20 min.", "r²SCAN+SOC single point with band energies (10 atoms, 49 k-points, bands at 4 k-points): 18 s on 4 vCPUs (AMD EPYC).", "Gaussian-process model of a hybrid's correction to the bands, 3 runs: 1 to 2 s each on 4 vCPUs (AMD EPYC), summing to 5 s.", "HSE06+SOC single point with band energies, 2 runs (10 atoms, 16 k-points, light settings): 3.5 min (bands at 18 k-points) and 3.8 min (bands at 22 k-points) on 16 vCPUs (AMD EPYC).", "BoltzTraP2, band interpolation and Boltzmann transport, 3 runs (10 atoms, 28 bands): from 31 s (668 irreducible k-points) to 64 s (1,316 irreducible k-points) on 4 vCPUs (AMD EPYC), summing to 2.5 min.", "Together these used 7.5 vCPU-hours."]}}